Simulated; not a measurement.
{"material": "Zn0.67Mg0.33O with Na on 8.33% of the cation sites and compensating vacancies on 4.17% of the O sites, stress-free", "wanted": "its permittivity, stiffness and piezoelectric constants", "series": ["Zn0.67Mg0.33O with 2n Na on cation sites and n anion vacancies, in a cell of 48 formula units, stress-free: the number n changes"], "method": "Plane-wave PAW DFT in our DFT code, at 0 K, in a neutral periodic cell of 48 formula units, Zn28Mg16Na4O46, with a smooth cutoff centred at 570 eV (510 in HSE06). Structures were searched with the learned potential PET-MAD, and relaxed on the forces of r²SCAN+rVV10. The cations are in one fixed quasi-random arrangement. Vacancies and guest anions are on the lowest sites that a search of the stress-free phase found. The cell's a and c are relaxed, and it keeps its hexagonal shape. Values in r²SCAN, PBEsol, LDA and HSE06 are each relaxed again in that functional, on its own lattice. Gaps are between the last filled and the first empty level on four k-points that include Γ, after a search for lower electronic states. Optical permittivities and Born charges are by perturbation theory, on k-points that our DFT code refines. The ions' harmonic response, the stiffness and the Berry phases are by finite differences on a shifted 2×2×2 k-mesh, and in HSE06 on those four points.", "definitions": "Permittivities are relative and at fixed strain, stiffnesses are at fixed field, and piezoelectric constants are the proper ones. All are those of one domain, with no part from moving walls, hopping defects or a change of phase. Axis 3 is c, from a cation to the anion that it bonds along c, and the tensors are averaged about it. d33f = e33/C33 and e31f = e31 − e33·C13/C33 are a clamped film's, kt² = e33²/(e33² + ε₀·ε33·C33), and the sound speed is the longitudinal one at open circuit. The effective polar frequency is that at which one vibration with all the Born charges' strength would give the ions' part of the permittivity. The shifts are means along axis 3, for a field or a strain along it, and linearity is tested only there. Coordinations are Hoppe's effective ones.", "known_errors": ["Mean errors of r²SCAN+rVV10 against measurements at room temperature, with marks that were set beforehand: undoped wurtzites' stiffness, 5% on 15 values (mark 10%); undoped wurtzites' piezoelectric constants, 17% on 6 values (mark 20%); undoped wurtzites' static permittivity, 8% on 5 values (mark 15%); d33 in wurtzite alloys other than AlScN, 57% on 4 values (mark 30%), which misses; their gain in d33, 37% on 6 changes with doping (mark 50%); wurtzites' optical permittivity, 12% on 11 values (mark 10%) and 37% on 5 changes with doping (mark 50%), which misses.", "For ZnO and its alloys alone, the sizes were off by these amounts: static permittivity +12 to +18% (2 values); constants e +9 to +43% (3 values); constants d +71 to +122% (2 values); stiffness −19 to +14% (5 values); optical permittivity +13 to +20% (7 values).", "Most alloys' measured values are films' or resonators', and laboratories differ by up to about half, so that error may not all be the method's. Strained films, GaN's piezoelectric constants and hosts other than AlN, GaN and ZnO weren't checked against measurements.", "Against denser k-meshes, in three alloys, the semilocal permittivities, stiffnesses and e33 moved by 0.2% at most, and the shears' e by under 2%.", "In 8 polar cells VASP, along our DFT code's patterns of shifts, differed on average by 12.6% in the ions' part of ε33, 1.2% in e33 and 0.3% in C33.", "In 12 nitride alloys, the standard deviation between two or three quasi-random arrangements was 0 to 8% in e33, 1 to 12% in d33f and 0 to 5% in ε33."], "phases": {"wurtzite": {"static_permittivity_33": {"r²SCAN+rVV10": 8.28, "r²SCAN": 8.25, "PBEsol": 9.0, "LDA": 8.56, "HSE06": 7.86}, "static_permittivity_11": {"r²SCAN+rVV10": 7.32, "r²SCAN": 7.32, "PBEsol": 8.01, "LDA": 7.68, "HSE06": 6.97}, "optical_permittivity_33": {"r²SCAN+rVV10": 3.64, "r²SCAN": 3.6, "PBEsol": 4.08, "LDA": 4.0, "HSE06": 3.27}, "optical_permittivity_11": {"r²SCAN+rVV10": 3.58, "r²SCAN": 3.54, "PBEsol": 4.0, "LDA": 3.92, "HSE06": 3.22}, "e33_C_per_m2": {"r²SCAN+rVV10": 1.5, "r²SCAN": 1.41, "PBEsol": 1.42, "LDA": 1.52, "HSE06": 1.29}, "e31_C_per_m2": {"r²SCAN+rVV10": -0.45, "r²SCAN": -0.45, "PBEsol": -0.44, "LDA": -0.46, "HSE06": -0.43}, "e15_C_per_m2": {"r²SCAN+rVV10": -0.49, "r²SCAN": -0.46, "PBEsol": -0.47, "LDA": -0.51, "HSE06": -0.42}, "d33_pm_per_V": {"r²SCAN+rVV10": 19.2, "r²SCAN": 17.0, "PBEsol": 18.0, "LDA": 18.6, "HSE06": 14.4}, "d31_pm_per_V": {"r²SCAN+rVV10": -7.9, "r²SCAN": -7.1, "PBEsol": -7.5, "LDA": -7.8, "HSE06": -6.1}, "d15_pm_per_V": {"r²SCAN+rVV10": -13.7, "r²SCAN": -12.3, "PBEsol": -13.8, "LDA": -14.5, "HSE06": -10.4}, "d33f_pm_per_V": {"r²SCAN+rVV10": 10.13, "r²SCAN": 9.22, "PBEsol": 9.7, "LDA": 9.81, "HSE06": 8.17}, "e31f_C_per_m2": {"r²SCAN+rVV10": -1.31, "r²SCAN": -1.22, "PBEsol": -1.22, "LDA": -1.32, "HSE06": -1.09}, "thickness_coupling_kt2_percent": {"r²SCAN+rVV10": 17.2, "r²SCAN": 15.1, "PBEsol": 14.7, "LDA": 16.4, "HSE06": 13.2}, "C33_GPa": {"r²SCAN+rVV10": 148, "r²SCAN": 153, "PBEsol": 146, "LDA": 155, "HSE06": 158}, "C11_GPa": {"r²SCAN+rVV10": 165, "r²SCAN": 167, "PBEsol": 158, "LDA": 169, "HSE06": 170}, "C12_GPa": {"r²SCAN+rVV10": 98, "r²SCAN": 96, "PBEsol": 92, "LDA": 101, "HSE06": 93}, "C13_GPa": {"r²SCAN+rVV10": 85, "r²SCAN": 84, "PBEsol": 80, "LDA": 88, "HSE06": 81}, "C44_GPa": {"r²SCAN+rVV10": 36, "r²SCAN": 37, "PBEsol": 34, "LDA": 35, "HSE06": 40}, "sound_speed_along_c_km_per_s": {"r²SCAN+rVV10": 6.38, "r²SCAN": 6.42, "PBEsol": 6.27, "LDA": 6.4, "HSE06": 6.49}, "gap_eV": {"r²SCAN+rVV10": 1.78, "r²SCAN": 1.85, "PBEsol": 1.35, "LDA": 1.41, "HSE06": 3.03}, "lattice_constants_A": {"r²SCAN+rVV10": [3.271, 5.176], "r²SCAN": [3.28, 5.195], "PBEsol": [3.279, 5.2], "LDA": [3.237, 5.136], "HSE06": [3.289, 5.209]}, "what_explains_them_in_r²SCAN+rVV10": {"c_over_a": 1.583, "mean_u": 0.3902, "least_and_most_buckling_of_a_column_A": [0.19, 0.68], "volume_per_cation_site_A3": 23.98, "density_g_per_cm3": 4.397, "by_element": {"Zn": {"coordination": 3.9, "bond_A": 1.967, "bader_charge_e": 1.26, "born_charge_11_33_e": [1.96, 2.04], "shift_against_O_pm_per_MV_per_cm": 0.33, "shift_against_O_pm_per_percent_of_strain": 1.43}, "Mg": {"coordination": 3.9, "bond_A": 1.959, "bader_charge_e": 1.73, "born_charge_11_33_e": [1.86, 1.91], "shift_against_O_pm_per_MV_per_cm": 0.3, "shift_against_O_pm_per_percent_of_strain": 1.55}, "Na": {"coordination": 3.1, "bond_A": 2.187, "bader_charge_e": 0.85, "born_charge_11_33_e": [1.04, 1.06], "shift_against_O_pm_per_MV_per_cm": 0.34, "shift_against_O_pm_per_percent_of_strain": 1.35}, "O": {"coordination": 3.9, "bond_A": 1.971, "bader_charge_e": -1.45, "born_charge_11_33_e": [-1.93, -2.0]}}, "largest_shear_stress_that_the_held_shape_leaves_GPa": 0.2, "vacancies'_and_guest_anions'_sites": [{"what": "anion vacancy", "bonded_sites": ["Na", "Na", "Zn", "Zn"], "nearest_dopant_A": 2.0, "nearest_vacancy_A": 3.2}, {"what": "anion vacancy", "bonded_sites": ["Mg", "Na", "Na", "Zn"], "nearest_dopant_A": 2.0, "nearest_vacancy_A": 3.2}], "effective_polar_frequency_11_33_per_cm": [415, 385], "ions'_part_of_the_permittivity_33": {"linear": 4.64, "between fields of ±1 MV/cm": 4.64}, "with_the_ions_clamped": {"e33_C_per_m2": -0.38, "C33_GPa": 266}, "ions'_part_of_e33_C_per_m2": {"linear": 1.88, "between strains of ±0.5%": 1.88}}}}, "changes": {"from": "ZnO with Mg on 33.3% of the cation sites, stress-free", "the wurtzite phase's static permittivity along c": {"r²SCAN+rVV10": 0.06, "r²SCAN": -0.07, "PBEsol": -0.02, "LDA": 0.07, "HSE06": -0.2, "methods_agree_on_the_sign": "no"}, "the wurtzite phase's e33, in C/m²": {"r²SCAN+rVV10": 0.05, "r²SCAN": 0.02, "PBEsol": 0.04, "LDA": 0.07, "HSE06": -0.02, "methods_agree_on_the_sign": "no"}, "the wurtzite phase's d33 with its plane clamped, in pm/V": {"r²SCAN+rVV10": 2.78, "r²SCAN": 2.18, "PBEsol": 2.44, "LDA": 2.79, "HSE06": 1.52, "methods_agree_on_the_sign": "yes"}, "the wurtzite phase's thickness coupling kt², in %": {"r²SCAN+rVV10": 4.4, "r²SCAN": 3.4, "PBEsol": 3.5, "LDA": 4.5, "HSE06": 2.3, "methods_agree_on_the_sign": "yes"}, "the wurtzite phase's C33, in GPa": {"r²SCAN+rVV10": -49, "r²SCAN": -44, "PBEsol": -44, "LDA": -51, "HSE06": -40, "methods_agree_on_the_sign": "yes"}}, "r²SCAN+rVV10_structure_of_the_wurtzite_phase": {"cell_A": [[9.812, 0.0, 0.0], [0.0, 11.33, 0.0], [0.0, 0.0, 10.353]], "fractional_positions": {"Zn": "0.0010 0.9962 0.0025; 0.1671 0.2494 0.0024; 0.0014 0.1601 0.2529; 0.9991 0.9943 0.4979; 0.1656 0.2452 0.5038; 0.9998 0.1595 0.7480; 0.1669 0.9115 0.2502; 0.0060 0.4983 0.4382; 0.9997 0.7117 0.7586; 0.1718 0.9253 0.7496; 0.3354 0.1626 0.2536; 0.5049 0.4170 0.2491; 0.4989 0.2487 0.5007; 0.3372 0.4980 0.0038; 0.4976 0.7503 0.0020; 0.4998 0.9128 0.2485; 0.4977 0.7477 0.4967; 0.4961 0.9160 0.7510; 0.8300 0.2059 0.0129; 0.6583 0.1642 0.2526; 0.6633 0.9958 0.5006; 0.8318 0.2379 0.5053; 0.6630 0.1700 0.7481; 0.8249 0.9164 0.2498; 0.6617 0.5016 0.5045; 0.8264 0.7471 0.5066; 0.6580 0.6687 0.7519; 0.8261 0.9258 0.7505", "Mg": "0.1761 0.4037 0.2467; 0.0334 0.5335 0.0488; 0.1729 0.7569 0.9958; 0.1690 0.7474 0.5104; 0.3283 0.0019 0.0032; 0.4910 0.2495 0.9991; 0.3323 0.9971 0.4962; 0.3319 0.1653 0.7482; 0.4987 0.4188 0.7439; 0.3322 0.6673 0.2487; 0.3355 0.4995 0.4975; 0.3411 0.6650 0.7520; 0.6581 0.9953 0.9973; 0.8250 0.4073 0.2612; 0.8273 0.7587 0.9988; 0.6642 0.6645 0.2465", "Na": "0.1788 0.4142 0.7657; 0.9920 0.6904 0.2732; 0.8611 0.4267 0.6874; 0.6609 0.4990 0.9872", "O": "0.9975 0.9955 0.1936; 0.1669 0.2394 0.1943; 0.9989 0.1612 0.4419; 0.1730 0.4096 0.4395; 0.9989 0.9920 0.6899; 0.1629 0.2365 0.6903; 0.0006 0.1648 0.9428; 0.1523 0.4203 0.9776; 0.9988 0.4900 0.2254; 0.1764 0.7519 0.1814; 0.9989 0.6592 0.4883; 0.1657 0.9104 0.4432; 0.1752 0.7536 0.7020; 0.9980 0.6710 0.9432; 0.1656 0.9201 0.9400; 0.3325 0.9981 0.1935; 0.4970 0.2496 0.1901; 0.3337 0.1634 0.4436; 0.5014 0.4138 0.4422; 0.3348 0.0013 0.6867; 0.4969 0.2499 0.6916; 0.3283 0.1639 0.9398; 0.4788 0.4055 0.9305; 0.3344 0.4992 0.1976; 0.4976 0.7477 0.1932; 0.3288 0.6661 0.4395; 0.4985 0.9149 0.4398; 0.3447 0.5094 0.6820; 0.4972 0.7548 0.6872; 0.3314 0.6644 0.9423; 0.4907 0.9185 0.9425; 0.6615 0.0025 0.1875; 0.8314 0.2452 0.1927; 0.6643 0.1627 0.4419; 0.8343 0.4103 0.4556; 0.6602 0.0019 0.6924; 0.8341 0.2369 0.6942; 0.6589 0.1647 0.9435; 0.6721 0.4966 0.2013; 0.8133 0.7588 0.1835; 0.6657 0.6656 0.4397; 0.8307 0.9126 0.4429; 0.6632 0.5063 0.6951; 0.8269 0.7560 0.6985; 0.6646 0.6843 0.9373; 0.8312 0.9248 0.9412"}}, "run_times": ["one phase's search with PET-MAD, and its r²SCAN+rVV10 relaxations in our DFT code, 2 runs (94 atoms): 763 to 1,449 s each on 8 vCPUs (AMD EPYC).", "r²SCAN+rVV10 relaxations and responses to fields and strains, for 1 phase, in our DFT code (94 atoms): 2,601 s on 16 vCPUs (AMD EPYC).", "the phases relaxed again in r²SCAN, in our DFT code, with steps from PET-MAD (94 atoms): 55 s on 8 vCPUs (AMD EPYC).", "r²SCAN relaxations and responses to fields and strains, for 1 phase, in our DFT code (94 atoms): 1,877 s on 16 vCPUs (AMD EPYC).", "the phases relaxed again in PBEsol, in our DFT code, with steps from PET-MAD (94 atoms): 33 s on 8 vCPUs (AMD EPYC).", "PBEsol relaxations and responses to fields and strains, for 1 phase, in our DFT code (94 atoms): 5,464 s on 16 vCPUs (Intel Xeon).", "the phases relaxed again in LDA, in our DFT code, with steps from PET-MAD (94 atoms): 40 s on 8 vCPUs (AMD EPYC).", "LDA relaxations and responses to fields and strains, for 1 phase, in our DFT code (94 atoms): 2,289 s on 16 vCPUs (AMD EPYC).", "HSE06 relaxations and responses to fields and strains, for 1 phase, in our DFT code (94 atoms): 203 s on one H100."]}